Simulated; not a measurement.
{"formula": "EuPd2Si2", "space_group": "I4/mmm", "property": "a calculation that gave no result", "of": "relaxed structure and ground state", "method": {"name": "AM05", "program": "VASP 6.6.1", "in_general": "The crystal is relaxed with density functional theory in VASP, a plane-wave PAW code, using AM05, a GGA functional, with spin. DFT starts from a learned potential's guess (PET-MAD or PET-OMat) where that lies near the starting structure, and from the starting structure too where the guess goes far. A few collinear magnetic orders are tried wherever a moment survives, and the relaxation keeps the starting symmetry unless such an order lowers it. All this is at 0 K, for perfectly ordered crystals, without zero-point energy, spin–orbit coupling, a Hubbard U or long-range dispersion forces. VASP gives the energies, forces and stresses, and our own optimiser moves the atoms and the cell, with the stress corrected for the finite cutoff."}, "notes": ["Its times may leave out other runs that it had begun."], "structure": {"relaxed_in": null, "starting_structure": "a calculated one from the Materials Project", "before_relaxation": {"space_group": "I4/mmm", "cell": {"a": 4.237, "c": 9.953}, "sites": [["Eu", "2a", 0, 0, 0], ["Pd", "4d", 0, 0.5, 0.25], ["Si", "4e", 0, 0, 0.3785]]}}, "notes_on_the_results": {"notes": ["The electrons did not reach self-consistency."]}, "run_times": {"this_calculation": ["VASP, AM05 single point, 7 runs (spin-polarised): from 42 s (5 atoms, 75 k-points, light settings) to 4.2 min (10 atoms, 256 k-points) on 16 vCPUs, summing to 14 min.", "The learned potential PET-OMat, finite-difference Hessian to precondition DFT's relaxation, 3 runs: from 9 s to 11 s (both of those: 5 atoms) on 4 vCPUs (AMD EPYC), summing to 29 s.", "VASP, AM05 relaxation, 3 runs (spin-polarised): from 2.8 min (5 atoms, 200 k-points, 4 steps) to 6.2 min (10 atoms, 256 k-points, 3 steps) on 16 vCPUs (AMD EPYC), summing to 13 min.", "VASP, AM05 single point with band energies, with its SCF unconverged, 2 runs (10 atoms, 256 k-points, spin-polarised): 11 to 21 min each on 16 vCPUs (AMD EPYC).", "VASP, check of an input that wasn't run, unfinished: 2 s on 16 vCPUs (AMD EPYC).", "Together these used 16 vCPU-hours."]}}